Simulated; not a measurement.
{"defect": "a vacancy of Si", "place": "7.2 Å into the Si from interface 1, the upper (001) face of Si under SiO₂", "stack": "ZrO₂/SiO₂ on Si(001)", "series": ["the vacancy at site 52 in a stack of HfO₂/SiO₂ on Si(001), and in stacks of the same bonding, by the high-κ layer's share of Zr"], "model": "The clean cell has 289 atoms and is 10.9 × 10.9 Å in the plane. It repeats 16 Å of Si, 6 Å of amorphous SiO₂, 10 Å of amorphous ZrO₂ and 6 Å of amorphous SiO₂, with no vacuum. The cell is a periodic stack of 16 Å of Si(001), at its own r²SCAN lattice in the plane, and 10 Å of amorphous ZrO₂, of about 5.5 g/cm³, with 6 Å of amorphous SiO₂ between them on each side. The channel's two faces have 24 Si–O and 4 Si–H bonds, and 2 Si–Si between their own atoms. The film has just enough oxygen to close every shell. The learned potentials NEP89 and PET-MAD melted the film and cooled it over about 160 ps, with restraints that kept the faces' chosen bonds, the layers and a small dipole, and kept it from crystallising. It was chosen from several such quenches for a clean gap and a weak field in the channel, in r²SCAN, as HfO₂/SiO₂ on Si(001), whose elements were then changed. r²SCAN made and undid 12 defects in it, to let it settle, and relaxed its atoms and its period. A real interface has many local structures, and this is only one model.", "method": "Plane-wave PAW DFT in our DFT code, with waves that fade out about a cutoff of 510 eV and end at 561, the one k-point (¼, ¼, ¼) and 0.01 eV of Gaussian smearing. The meta-GGA r²SCAN and the screened hybrid HSE06 each relaxed all the atoms, at a fixed lattice. The learned potential PET-MAD, which knows no charge, relaxed 64 starts near this site and proposed 28 forms. Rough neutral single points, and then the relaxed states' orbitals, suggested which charges could be stable with the Fermi level between about -0.2 and 1.4 eV on HSE06's scale below. No charge past ±4 was tried, nor past ±2 in a cell that differs from the clean one only by an O atom or an added H. r²SCAN relaxed the likeliest forms, and some that were built by rule, with the charge +3, +2, +1, 0, −1, −2, −3 or −4. In each charge that it held, it also relaxed any new form among the lowest two that another learned potential found from those forms and 32 or more distortions. That search had two rounds, whose starts and forms are counted together, repeats included. The second had more and other distortions, and handed up to twice as many forms to r²SCAN. HSE06 relaxed the lowest of them and further starts, with the charge +3, +2, +1, 0, −1 or −2. Each charge's lowest state was then solved again, in every functional, with a free spin and a search for lower electronic states. A charge counts only if it stays at the defect. Its periodic images are removed by this study's own solution of Komsa and Pasquarello's model, with a Gaussian charge and a fitted dipole between layers of calculated permittivity, lined up at the far atoms. As a check, HSE06 relaxed each state again in a cell of twice the area, without that search. A layer's band edges are calculated apart, in the same functional on a k-mesh, and lined up by the potential at its inner atoms. They are the bulk material's, and lack a thin layer's confinement, though a monolayer's are those of the lone sheet. A crystal's have r²SCAN's shift from spin–orbit coupling, which nothing else has, and a glass's lie in the tails of its bands. No energy has vibrations or temperature.", "known_errors": "Against 10 measured levels of dangling bonds at Si and SiC under SiO₂, HSE06 was 0.58 eV off on average (28% of the gap). That failed our check, as it did no better between like cases than predicting no change. On Si its +1/0 levels were on average 0.31 eV too low (28%), and its 0/−1 levels 0.13 eV too high (12%). On SiC those of a C adatom over a second-layer C, which may not be the measured centre, were 2.01 eV too high (62%). Against 46 measured levels of main-group defects in bulk crystals, placed in the middle of such stacks' channels, HSE06 gave a value for 43, and was 0.13 eV off on average (7% of the gap). That missed our marks, but beat predicting no change between like cases. Against 24 measured levels of transition metals placed likewise, HSE06 was 0.18 eV off on average (13% of the gap). That passed our check. Against 9 measured levels in insulators, which are less surely assigned, HSE06 gave a value for 7, and was 0.54 eV off on average (8% of the insulator's calculated gap), mostly too low. That missed our marks, but beat predicting no change between like cases. Against 36 measured valence offsets at insulators, HSE06 was 0.73 eV off on average (36% of their size), mostly too low. That missed our marks, but beat predicting no change between like cases. HSE06's isotropic hyperfine couplings were a median of 22% from 9 measured ones. That missed our marks, but beat predicting no change between like cases. This stack's HSE06 barrier for holes from Si into amorphous SiO₂, as a mean over its interfaces, is 0.61 eV (14%) under the median of 4 laboratories' measurements. This stack's HSE06 barrier for electrons from the valence edge of Si into amorphous SiO₂, as a mean over its interfaces, is 0.63 eV (15%) under the median of 2 laboratories' measurements. A 4×4 k-mesh moved r²SCAN's formation energies of seven defects by up to 0.03 eV (about 1%) in a stack on Si that is 12 Å wide, and a Si vacancy's by 0.18 eV (about 5%) in one of 11 Å. The search for forms had one round unless the method says two, and it can miss a lower one, above all in a glass. After one round, a harder search put some charge over 0.1 eV lower in r²SCAN in 18 of 70 random defects, by 0.55 eV on average (19% of those formation energies) and up to 1.3. After two, a third round did so in 8 of 50 others, by 0.47 eV on average (23% of those formation energies) and up to 1.0. A state with fewer than two unpaired electrons had our DFT code's light search for lower electronic states, and its standard one lowered none of 180 such states. In 139 defects, VASP's r²SCAN levels on the same structures differed by 0.02 eV on average (0.8% of the first layer's HSE06 gap).", "notes": ["In r²SCAN charge +2 lies 0.14 eV lower, by its relaxation alone, once the defect has moved to a site nearby, which isn't counted here.", "In r²SCAN charge +1 lies 0.13 eV lower, by its relaxation alone, once the defect has moved to a site nearby, which isn't counted here.", "In r²SCAN charge 0 lies 0.11 eV lower, by its relaxation alone, once the defect has moved to a site nearby, which isn't counted here.", "In HSE06's charge −1 a neighbouring Si has moved into the vacant site and left its own, which makes another defect. So a level between such a charge and another joins two different defects.", "A cell of twice the area moves HSE06's energy of charge −2 by +0.15 eV, so the values aren't converged to better than that.", "At a level outside the gap of Si, one of the two charges would in time give its carrier to those bands. It stays at the defect here, since this thin cell's gap is wider or its own atoms hold it.", "In r²SCAN charge 0 has another spin than in HSE06."], "conventions": "Edges, levels and orbitals count from each functional's own valence edge of Si, where that layer comes nearest to the defect. A formation energy has the Fermi level there, and exchanges atoms with Si. A solid element has its r²SCAN structure, a dense k-mesh, and no spin unless it's Cr, Mn, Fe, Co or Ni. Atoms keep their numbers in the clean stack. The near atoms' places count from the defect's centre, with z across the layers. Each is at its periodic image nearest that, so a bond may cross the cell's edge. An IAO charge is an atom's charge in our DFT code's intrinsic atomic orbitals. A distortion includes any shift of whole layers against each other, which so small a cell can exaggerate.", "the_site_in_the_clean_stack_in_HSE06": {"atoms": [{"atom": "Si52", "bonds_angstrom": ["Si 2.355", "Si 2.356", "Si 2.359", "Si 2.370"], "bond_angles_degrees": [108.8, 109.1, 109.3, 109.7, 109.9, 110.1], "iao_charge": 0.0}], "distances_between_its_neighbours_angstrom": [3.84, 3.84, 3.84, 3.86, 3.87, 3.87]}, "band_edges_eV": {"HSE06": {"Si": {"valence": 0.0, "conduction": 1.13}, "amorphous SiO₂": {"valence": -3.98, "conduction": 3.49}, "amorphous ZrO₂": {"valence": -3.11, "conduction": 1.96}}, "HISS": {"Si": {"valence": 0.0, "conduction": 1.41}, "amorphous SiO₂": {"valence": -4.47, "conduction": 4.07}, "amorphous ZrO₂": {"valence": -3.53, "conduction": 2.32}}, "TASK": {"Si": {"valence": 0.0, "conduction": 1.0}, "amorphous SiO₂": {"valence": -3.76, "conduction": 4.73}, "amorphous ZrO₂": {"valence": -2.85, "conduction": 1.82}}, "r²SCAN": {"Si": {"valence": 0.0, "conduction": 0.76}, "amorphous SiO₂": {"valence": -3.38, "conduction": 2.98}, "amorphous ZrO₂": {"valence": -2.64, "conduction": 1.35}}, "G₀W₀ from HSE06, in the bulk crystal, on HSE06's scale, with no like correction to the defect's levels": {"known_error": "G₀W₀'s edges aren't shown to be better than the hybrids'. It has no vertex terms or vibrations, its gap of Si is 1.41 eV, or 26% over the 1.12 measured at room temperature, and a start from r²SCAN made seven crystals' gaps 6 to 15% narrower.", "Si": {"valence": -0.55, "conduction": 0.86}}}, "lowest held charges as the Fermi level rises through the gap of Si": {"HSE06": ["+1", "0", "−1", "−2"], "HISS": ["+1", "0", "−1", "−2"], "TASK": ["+1", "0", "−1", "−2"], "r²SCAN": ["+1", "0", "−1", "−2"]}, "charge_transition_levels": [{"charges": "+2/+1", "eV": {"HSE06": -0.1, "HISS": -0.01, "TASK": -0.4, "r²SCAN": -0.29}, "against Si": {"under the valence edge": ["HSE06", "HISS", "TASK", "r²SCAN"]}, "in_HSE06": {"both_charges_can_be_the_lowest": true, "from the edges of Si, eV": {"over_valence": -0.1, "under_conduction": 1.23}, "from the edges of amorphous SiO₂, eV": {"over_valence": 3.88, "under_conduction": 3.59}, "from the edges of amorphous ZrO₂, eV": {"over_valence": 3.0, "under_conduction": 2.06}, "at the fixed atoms of charge +2": {"vertical_level_eV": 0.05, "relaxation_energy_eV": 0.15}, "at the fixed atoms of charge +1": {"vertical_level_eV": -0.28, "relaxation_energy_eV": 0.18}, "eV in a cell of twice the area": -0.03}}, {"charges": "+1/0", "eV": {"HSE06": 0.26, "HISS": 0.58, "TASK": 0.02, "r²SCAN": 0.09}, "against Si": {"in the gap": ["HSE06", "HISS", "TASK", "r²SCAN"]}, "in_HSE06": {"both_charges_can_be_the_lowest": true, "from the edges of Si, eV": {"over_valence": 0.26, "under_conduction": 0.86}, "from the edges of amorphous SiO₂, eV": {"over_valence": 4.24, "under_conduction": 3.23}, "from the edges of amorphous ZrO₂, eV": {"over_valence": 3.37, "under_conduction": 1.69}, "at the fixed atoms of charge +1": {"vertical_level_eV": 0.43, "relaxation_energy_eV": 0.17}, "eV in a cell of twice the area": 0.13}}, {"charges": "0/−1", "eV": {"HSE06": 0.52, "HISS": 0.68, "TASK": 0.4, "r²SCAN": 0.36}, "against Si": {"in the gap": ["HSE06", "HISS", "TASK", "r²SCAN"]}, "in_HSE06": {"both_charges_can_be_the_lowest": true, "note": "The two charges differ in their bonds, so the distortion and any relaxation energy include that rebonding, which may have a barrier.", "from the edges of Si, eV": {"over_valence": 0.52, "under_conduction": 0.61}, "from the edges of amorphous SiO₂, eV": {"over_valence": 4.5, "under_conduction": 2.98}, "from the edges of amorphous ZrO₂, eV": {"over_valence": 3.62, "under_conduction": 1.44}, "at the fixed atoms of charge 0": {"vertical_level_eV": 0.98, "relaxation_energy_eV": 0.46}, "at the fixed atoms of charge −1": {"vertical_level_eV": 0.34, "relaxation_energy_eV": 0.18}, "eV in a cell of twice the area": 0.59}}, {"charges": "−1/−2", "eV": {"HSE06": 0.94, "HISS": 1.33, "TASK": 0.83, "r²SCAN": 0.56}, "against Si": {"in the gap": ["HSE06", "HISS", "TASK", "r²SCAN"]}, "in_HSE06": {"both_charges_can_be_the_lowest": true, "note": "The two charges differ in their bonds, so the distortion and any relaxation energy include that rebonding, which may have a barrier.", "from the edges of Si, eV": {"over_valence": 0.94, "under_conduction": 0.19}, "from the edges of amorphous SiO₂, eV": {"over_valence": 4.92, "under_conduction": 2.55}, "from the edges of amorphous ZrO₂, eV": {"over_valence": 4.05, "under_conduction": 1.02}, "at the fixed atoms of charge −2": {"vertical_level_eV": 0.67, "relaxation_energy_eV": 0.27}, "eV in a cell of twice the area": 1.02}}], "U = E(q+1) + E(q−1) − 2E(q), in eV, by q": {"+1": {"HSE06": 0.36, "HISS": 0.59, "TASK": 0.42, "r²SCAN": 0.38}, "0": {"HSE06": 0.25, "HISS": 0.1, "TASK": 0.38, "r²SCAN": 0.26}, "−1": {"HSE06": 0.42, "HISS": 0.65, "TASK": 0.44, "r²SCAN": 0.21}}, "charge_states": [{"charge": "+2", "formation_energy_eV": {"HSE06": 4.07, "HISS": 4.22, "r²SCAN": 4.15}, "in_HSE06": {"net_spin_moment_mu_B": 0, "atoms": [{"atom": "Si60", "bonds_angstrom": {"Si67": 2.346, "Si51": 2.358, "Si68": 2.367}, "bond_angles_degrees": [110.1, 110.1, 110.6], "iao_charge": 0.0, "iao_charge_in_the_clean_stack": 0.0}, {"atom": "Si44", "bonds_angstrom": {"Si49": 2.336, "Si35": 2.354, "Si34": 2.356}, "bond_angles_degrees": [108.9, 108.9, 111.3], "iao_charge": 0.04, "iao_charge_in_the_clean_stack": 0.0}, {"atom": "Si63", "bonds_angstrom": {"Si66": 2.343, "Si71": 2.343, "Si53": 2.348}, "bond_angles_degrees": [108.8, 110.6, 112.6], "iao_charge": 0.01, "iao_charge_in_the_clean_stack": 0.0}, {"atom": "Si47", "bonds_angstrom": {"Si55": 2.325, "Si39": 2.328, "Si36": 2.333}, "bond_angles_degrees": [114.8, 116.9, 117.2], "iao_charge": 0.18, "iao_charge_in_the_clean_stack": 0.0}], "distances_across_the_defect_angstrom": {"Si60–Si44": 3.73, "Si44–Si63": 3.81, "Si60–Si63": 3.85, "Si60–Si47": 4.13, "Si44–Si47": 4.14, "Si63–Si47": 4.2}, "largest_move_of_a_host_atom_angstrom": {"within 5 Å": 0.34, "beyond": 0.08}, "localised_orbitals": [{"eV": 0.1, "spin": "both", "filling": 0.0, "share_on_the_near_atoms": 0.64, "largest_shares": {"Si47": 0.29, "Si44": 0.15}}, {"eV": 0.3, "spin": "both", "filling": 0.0, "share_on_the_near_atoms": 0.67, "largest_shares": {"Si44": 0.17, "Si63": 0.13, "Si47": 0.11, "Si60": 0.07}}, {"eV": 0.47, "spin": "both", "filling": 0.0, "share_on_the_near_atoms": 0.65, "largest_shares": {"Si60": 0.24, "Si63": 0.19, "Si51": 0.04, "Si53": 0.04}}], "included_correction_for_periodic_images_eV": -0.33, "near_atoms_angstrom": {"Si44": [-1.39, -1.32, -1.29], "Si60": [-1.38, 1.32, 1.34], "Si63": [1.32, -1.42, 1.38], "Si47": [1.55, 1.58, -1.56], "Si68": [0.06, 2.65, 2.66], "Si34": [-0.02, -2.68, -2.64], "Si71": [2.64, 0.01, 2.7], "Si35": [-2.69, 0.07, -2.67], "Si53": [2.68, -2.72, -0.03], "Si51": [-2.72, 2.7, -0.03], "Si49": [-2.74, -2.69, 0.04], "Si67": [-2.71, -0.03, 2.72], "Si55": [2.75, 2.75, 0.05], "Si66": [-0.02, -2.72, 2.79], "Si39": [2.79, -0.01, -2.73], "Si36": [-0.06, 2.76, -2.76], "Si31": [1.34, -1.34, -3.98]}}, "change of HSE06's formation energy in a cell of twice the area, eV": 0.06}, {"charge": "+1", "formation_energy_eV": {"HSE06": 3.97, "HISS": 4.22, "r²SCAN": 3.87}, "in_HSE06": {"net_spin_moment_mu_B": 1, "atoms": [{"atom": "Si60", "bonds_angstrom": {"Si67": 2.349, "Si51": 2.367, "Si68": 2.383}, "bond_angles_degrees": [108.3, 109.1, 110.3], "iao_charge": 0.03, "iao_charge_in_the_clean_stack": 0.0}, {"atom": "Si44", "bonds_angstrom": {"Si49": 2.33, "Si35": 2.378, "Si34": 2.382}, "bond_angles_degrees": [105.0, 106.9, 109.3], "iao_charge": 0.0, "iao_charge_in_the_clean_stack": 0.0}, {"atom": "Si63", "bonds_angstrom": {"Si66": 2.343, "Si71": 2.352, "Si53": 2.354}, "bond_angles_degrees": [108.5, 109.5, 112.5], "iao_charge": 0.05, "iao_charge_in_the_clean_stack": 0.0}, {"atom": "Si47", "bonds_angstrom": {"Si55": 2.326, "Si39": 2.345, "Si36": 2.353}, "bond_angles_degrees": [109.7, 110.8, 111.9], "iao_charge": -0.05, "iao_charge_in_the_clean_stack": 0.0}], "distances_across_the_defect_angstrom": {"Si60–Si44": 3.55, "Si44–Si63": 3.66, "Si60–Si63": 3.79, "Si60–Si47": 3.86, "Si44–Si47": 3.88, "Si63–Si47": 3.96}, "largest_move_of_a_host_atom_angstrom": {"within 5 Å": 0.2, "beyond": 0.11}, "hirshfeld_spins": {"Si47": 0.47, "Si44": 0.14}, "hyperfine_couplings_MHz": [{"atom": "Si47", "isotope": "Si-29", "isotropic": -297.1, "principal_values": [-413.1, -239.4, -238.7]}, {"atom": "Si44", "isotope": "Si-29", "isotropic": -126.3, "principal_values": [-156.5, -112.4, -110.1]}, {"atom": "Si46", "isotope": "Si-29", "isotropic": -43.7, "principal_values": [-51.9, -40.3, -38.8]}, {"atom": "Si60", "isotope": "Si-29", "isotropic": 15.5, "principal_values": [10.2, 10.6, 25.7]}], "localised_orbitals": [{"eV": -0.3, "spin": "up", "filling": 1.0, "share_on_the_near_atoms": 0.52, "largest_shares": {"Si47": 0.24, "Si44": 0.08}}, {"eV": 0.46, "spin": "up", "filling": 0.0, "share_on_the_near_atoms": 0.67, "largest_shares": {"Si44": 0.21, "Si63": 0.16, "Si60": 0.08, "Si35": 0.04}}, {"eV": 0.55, "spin": "down", "filling": 0.0, "share_on_the_near_atoms": 0.65, "largest_shares": {"Si63": 0.25, "Si44": 0.14, "Si60": 0.05, "Si71": 0.04}}, {"eV": 0.59, "spin": "down", "filling": 0.0, "share_on_the_near_atoms": 0.66, "largest_shares": {"Si60": 0.21, "Si44": 0.19, "Si34": 0.04, "Si68": 0.04}}], "included_correction_for_periodic_images_eV": -0.09, "near_atoms_angstrom": {"Si44": [-1.35, -1.28, -1.18], "Si60": [-1.37, 1.27, 1.29], "Si63": [1.29, -1.42, 1.35], "Si47": [1.41, 1.44, -1.38], "Si68": [0.06, 2.63, 2.63], "Si34": [-0.03, -2.65, -2.61], "Si71": [2.62, 0.0, 2.67], "Si35": [-2.66, 0.06, -2.64], "Si53": [2.68, -2.72, -0.05], "Si51": [-2.71, 2.69, -0.05], "Si67": [-2.72, -0.04, 2.7], "Si49": [-2.74, -2.7, 0.03], "Si39": [2.77, 0.04, -2.69], "Si36": [0.0, 2.74, -2.74], "Si55": [2.74, 2.75, 0.0], "Si66": [-0.03, -2.73, 2.77], "Si31": [1.35, -1.32, -3.94]}}, "change of HSE06's formation energy in a cell of twice the area, eV": 0.13}, {"charge": "0", "formation_energy_eV": {"HSE06": 4.23, "HISS": 4.8, "r²SCAN": 3.96}, "in_HSE06": {"net_spin_moment_mu_B": 0, "atoms": [{"atom": "Si60", "bonds_angstrom": {"Si68": 2.36, "Si51": 2.37, "Si67": 2.492}, "bond_angles_degrees": [99.6, 101.5, 109.5], "iao_charge": 0.02, "iao_charge_in_the_clean_stack": 0.0}, {"atom": "Si44", "bonds_angstrom": {"Si49": 2.334, "Si34": 2.358, "Si35": 2.483}, "bond_angles_degrees": [99.9, 100.5, 106.8], "iao_charge": -0.04, "iao_charge_in_the_clean_stack": 0.0}, {"atom": "Si63", "bonds_angstrom": {"Si66": 2.358, "Si53": 2.368, "Si71": 2.476}, "bond_angles_degrees": [99.2, 100.2, 108.7], "iao_charge": 0.01, "iao_charge_in_the_clean_stack": 0.0}, {"atom": "Si47", "bonds_angstrom": {"Si55": 2.345, "Si36": 2.37, "Si39": 2.483}, "bond_angles_degrees": [99.3, 101.0, 109.1], "iao_charge": -0.06, "iao_charge_in_the_clean_stack": 0.0}], "distances_across_the_defect_angstrom": {"Si44–Si63": 2.98, "Si60–Si47": 3.01, "Si60–Si44": 3.5, "Si60–Si63": 3.53, "Si63–Si47": 3.58, "Si44–Si47": 3.6}, "largest_move_of_a_host_atom_angstrom": {"within 5 Å": 0.46, "beyond": 0.2}, "localised_orbitals": [{"eV": 0.97, "spin": "both", "filling": 0.0, "share_on_the_near_atoms": 0.65, "largest_shares": {"Si60": 0.17, "Si47": 0.15, "Si39": 0.06, "Si44": 0.05}}, {"eV": 1.02, "spin": "both", "filling": 0.0, "share_on_the_near_atoms": 0.65, "largest_shares": {"Si63": 0.18, "Si44": 0.14, "Si35": 0.06, "Si60": 0.05}}], "included_correction_for_periodic_images_eV": 0.0, "near_atoms_angstrom": {"Si60": [-1.06, 1.41, 1.05], "Si63": [1.02, -1.45, 1.06], "Si44": [-1.11, -1.42, -1.02], "Si47": [1.08, 1.43, -1.06], "Si71": [2.48, -0.06, 2.51], "Si35": [-2.54, -0.03, -2.5], "Si67": [-2.54, 0.03, 2.51], "Si39": [2.57, 0.06, -2.49], "Si68": [0.08, 2.73, 2.65], "Si34": [-0.04, -2.77, -2.63], "Si53": [2.65, -2.76, -0.04], "Si51": [-2.7, 2.72, -0.04], "Si36": [-0.03, 2.75, -2.69], "Si55": [2.7, 2.75, 0.01], "Si66": [-0.02, -2.76, 2.72], "Si49": [-2.74, -2.75, 0.01], "Si31": [1.32, -1.35, -3.89]}}, "change of HSE06's formation energy in a cell of twice the area, eV": 0.0, "higher_forms_without_the_electronic_search": {"HSE06": [{"eV_higher": 0.0, "net_spin_moment_mu_B": 2}], "r²SCAN": [{"eV_higher": 0.08, "net_spin_moment_mu_B": 0}, {"eV_higher": 0.21, "net_spin_moment_mu_B": 0}, {"eV_higher": 0.25, "net_spin_moment_mu_B": 0}]}}, {"charge": "−1", "formation_energy_eV": {"HSE06": 4.75, "HISS": 5.49, "r²SCAN": 4.32}, "in_HSE06": {"net_spin_moment_mu_B": 1, "atoms": [{"atom": "Si60", "bonds_angstrom": {"Si63": 2.418, "Si47": 2.502, "Si44": 2.533}, "bond_angles_degrees": [92.6, 96.1, 98.3], "iao_charge": 0.06, "iao_charge_in_the_clean_stack": 0.0}, {"atom": "Si44", "bonds_angstrom": {"Si49": 2.348, "Si35": 2.362, "Si34": 2.409, "Si60": 2.533}, "bond_angles_degrees": [101.3, 103.1, 108.2, 109.3, 112.3, 121.6], "iao_charge": -0.04, "iao_charge_in_the_clean_stack": 0.0}, {"atom": "Si63", "bonds_angstrom": {"Si71": 2.334, "Si66": 2.35, "Si53": 2.387, "Si60": 2.418}, "bond_angles_degrees": [104.4, 105.9, 105.9, 107.6, 109.4, 123.2], "iao_charge": -0.01, "iao_charge_in_the_clean_stack": 0.0}, {"atom": "Si47", "bonds_angstrom": {"Si55": 2.352, "Si36": 2.378, "Si39": 2.406, "Si60": 2.502}, "bond_angles_degrees": [103.0, 104.7, 105.9, 109.2, 110.7, 122.6], "iao_charge": -0.04, "iao_charge_in_the_clean_stack": 0.0}, {"atom": "Si51", "bonds_angstrom": {"Si43": 2.324, "Si57": 2.336, "Si42": 2.353}, "bond_angles_degrees": [108.2, 109.4, 113.1], "iao_charge": -0.05, "iao_charge_in_the_clean_stack": 0.0}, {"atom": "Si67", "bonds_angstrom": {"Si59": 2.345, "Si76": 2.384, "Si75": 2.422}, "bond_angles_degrees": [99.4, 99.9, 107.0], "iao_charge": -0.15, "iao_charge_in_the_clean_stack": 0.01}, {"atom": "Si68", "bonds_angstrom": {"Si61": 2.335, "Si79": 2.399, "Si74": 2.422}, "bond_angles_degrees": [96.3, 102.2, 108.8], "iao_charge": -0.08, "iao_charge_in_the_clean_stack": 0.0}], "distances_across_the_defect_angstrom": {"Si60–Si63": 2.42, "Si60–Si47": 2.5, "Si60–Si44": 2.53, "Si44–Si47": 3.64, "Si44–Si63": 3.68, "Si63–Si47": 3.72}, "new_bonds_angstrom": {"Si44–Si60": 2.53, "Si47–Si60": 2.5, "Si60–Si63": 2.42}, "broken_bonds_angstrom": {"Si51–Si60": 3.49, "Si60–Si67": 2.92, "Si60–Si68": 2.76}, "largest_move_of_a_host_atom_angstrom": {"within 5 Å": 1.65, "beyond": 0.33}, "hirshfeld_spins": {"Si51": 0.44}, "hyperfine_couplings_MHz": [{"atom": "Si51", "isotope": "Si-29", "isotropic": -296.5, "principal_values": [-411.1, -239.7, -238.8]}, {"atom": "Si67", "isotope": "Si-29", "isotropic": -86.2, "principal_values": [-95.3, -82.7, -80.5]}, {"atom": "Si33", "isotope": "Si-29", "isotropic": -32.8, "principal_values": [-42.8, -28.3, -27.3]}, {"atom": "Si63", "isotope": "Si-29", "isotropic": -19.2, "principal_values": [-29.4, -14.2, -14.1]}], "localised_orbitals": [{"eV": 0.37, "spin": "up", "filling": 1.0, "share_on_the_near_atoms": 0.46, "largest_shares": {"Si51": 0.19, "Si67": 0.11, "Si76": 0.04, "Si60": 0.03}}, {"eV": 1.33, "spin": "down", "filling": 0.0, "share_on_the_near_atoms": 0.51, "largest_shares": {"Si51": 0.28, "Si67": 0.06}}, {"eV": 1.52, "spin": "up", "filling": 0.0, "share_on_the_near_atoms": 0.58, "largest_shares": {"Si60": 0.16, "Si68": 0.09, "Si67": 0.07, "Si44": 0.06}}, {"eV": 1.57, "spin": "down", "filling": 0.0, "share_on_the_near_atoms": 0.57, "largest_shares": {"Si60": 0.15, "Si68": 0.07, "Si51": 0.07, "Si67": 0.06}}], "included_correction_for_periodic_images_eV": -0.07, "near_atoms_angstrom": {"Si60": [-0.29, 0.39, 0.57], "Si44": [-1.4, -1.14, -1.12], "Si47": [1.21, 1.4, -1.16], "Si63": [1.25, -1.27, 1.44], "Si68": [0.1, 2.43, 2.39], "Si67": [-2.51, 0.02, 2.43], "Si34": [-0.12, -2.59, -2.54], "Si39": [2.64, 0.08, -2.57], "Si53": [2.61, -2.65, 0.04], "Si35": [-2.75, 0.05, -2.65], "Si36": [-0.04, 2.75, -2.67], "Si49": [-2.76, -2.68, 0.01], "Si55": [2.73, 2.76, 0.01], "Si71": [2.74, -0.04, 2.76], "Si51": [-2.8, 2.74, -0.03], "Si66": [0.02, -2.74, 2.8], "Si31": [1.29, -1.31, -3.89], "Si76": [-1.35, -1.3, 4.05], "Si79": [1.4, 1.35, 4.08], "Si42": [-1.39, 4.12, -1.31], "Si61": [1.4, 4.09, 1.39], "Si59": [-4.09, -1.38, 1.42], "Si43": [-4.15, 1.36, -1.32], "Si74": [-1.29, 3.93, 3.69], "Si75": [-3.95, 1.28, 3.92], "Si57": [-4.17, 4.07, 1.31]}}, "change of HSE06's formation energy in a cell of twice the area, eV": 0.07, "higher_forms_without_the_electronic_search": {"HSE06": [{"eV_higher": 0.08, "net_spin_moment_mu_B": 1}], "r²SCAN": [{"eV_higher": 0.08, "net_spin_moment_mu_B": 1}, {"eV_higher": 0.15, "net_spin_moment_mu_B": 1}, {"eV_higher": 0.2, "net_spin_moment_mu_B": 1}, {"eV_higher": 0.21, "net_spin_moment_mu_B": 3}, {"eV_higher": 0.28, "net_spin_moment_mu_B": 1}, {"eV_higher": 0.46, "net_spin_moment_mu_B": 1, "new_bonds_angstrom": {"Si47–Si60": 2.63}, "broken_bonds_angstrom": {"Si36–Si47": 2.75, "Si39–Si47": 2.72, "Si47–Si55": 2.71}}]}}, {"charge": "−2", "formation_energy_eV": {"HSE06": 5.69, "HISS": 6.82, "r²SCAN": 4.88}, "in_HSE06": {"net_spin_moment_mu_B": 0, "atoms": [{"atom": "Si60", "bonds_angstrom": {"Si44": 2.616, "Si67": 2.638, "Si68": 2.638}, "bond_angles_degrees": [84.6, 95.9, 178.6], "iao_charge": 0.12, "iao_charge_in_the_clean_stack": 0.0}, {"atom": "Si44", "bonds_angstrom": {"Si49": 2.351, "Si35": 2.358, "Si34": 2.414, "Si60": 2.616}, "bond_angles_degrees": [99.2, 102.5, 107.0, 107.6, 107.9, 131.0], "iao_charge": -0.1, "iao_charge_in_the_clean_stack": 0.0}, {"atom": "Si63", "bonds_angstrom": {"Si71": 2.344, "Si66": 2.352, "Si53": 2.44}, "bond_angles_degrees": [101.1, 101.1, 106.9], "iao_charge": -0.09, "iao_charge_in_the_clean_stack": 0.0}, {"atom": "Si47", "bonds_angstrom": {"Si55": 2.363, "Si36": 2.376, "Si39": 2.421}, "bond_angles_degrees": [99.7, 102.9, 108.1], "iao_charge": -0.11, "iao_charge_in_the_clean_stack": 0.0}, {"atom": "Si51", "bonds_angstrom": {"Si43": 2.346, "Si42": 2.36, "Si57": 2.435}, "bond_angles_degrees": [98.8, 100.7, 109.7], "iao_charge": -0.12, "iao_charge_in_the_clean_stack": 0.0}], "distances_across_the_defect_angstrom": {"Si60–Si44": 2.62, "Si60–Si63": 2.65, "Si60–Si47": 2.65, "Si44–Si47": 3.55, "Si44–Si63": 3.58, "Si63–Si47": 3.59}, "new_bonds_angstrom": {"Si44–Si60": 2.62}, "broken_bonds_angstrom": {"Si51–Si60": 2.73}, "largest_move_of_a_host_atom_angstrom": {"within 5 Å": 1.21, "beyond": 0.27}, "localised_orbitals": [{"eV": 0.5, "spin": "both", "filling": 1.0, "share_on_the_near_atoms": 0.6, "largest_shares": {"Si44": 0.11, "Si47": 0.11, "Si68": 0.1, "Si67": 0.1}}, {"eV": 0.71, "spin": "both", "filling": 1.0, "share_on_the_near_atoms": 0.57, "largest_shares": {"Si51": 0.14, "Si63": 0.11, "Si60": 0.06, "Si67": 0.05}}], "included_correction_for_periodic_images_eV": -0.29, "near_atoms_angstrom": {"Si60": [-0.66, 0.65, 0.69], "Si44": [-1.42, -1.09, -1.12], "Si47": [1.12, 1.39, -1.13], "Si63": [1.13, -1.17, 1.39], "Si68": [0.08, 2.45, 2.46], "Si67": [-2.46, -0.03, 2.49], "Si51": [-2.53, 2.51, -0.02], "Si34": [-0.14, -2.57, -2.52], "Si39": [2.6, 0.1, -2.54], "Si53": [2.58, -2.62, 0.07], "Si71": [2.71, -0.05, 2.72], "Si49": [-2.75, -2.68, -0.01], "Si55": [2.7, 2.74, 0.0], "Si35": [-2.78, 0.04, -2.67], "Si36": [-0.03, 2.77, -2.69], "Si66": [0.06, -2.73, 2.78], "Si31": [1.28, -1.3, -3.88], "Si42": [-1.4, 4.11, -1.33], "Si43": [-4.12, 1.39, -1.33], "Si57": [-4.03, 3.94, 1.25]}}, "change of HSE06's formation energy in a cell of twice the area, eV": 0.15, "higher_forms_without_the_electronic_search": {"HSE06": [{"eV_higher": 0.08, "net_spin_moment_mu_B": 0, "broken_bonds_angstrom": {"Si53–Si63": 2.7, "Si63–Si66": 2.67}}], "r²SCAN": [{"eV_higher": 0.13, "net_spin_moment_mu_B": 0, "broken_bonds_angstrom": {"Si53–Si63": 2.71, "Si63–Si66": 2.68}}]}}], "charges_tried_and_not_held": {"HSE06": {"+3": "a hole lay in the stack's own filled states, wholly or in part"}, "r²SCAN": {"+3": "a hole lay in the stack's own filled states, wholly or in part", "−3": "the charge or a change of bonds went elsewhere in the stack", "−4": "the charge or a change of bonds went elsewhere in the stack"}}, "agreement_of_the_functionals": {"formation_energies_of_one_sign": "5 of 5"}, "run_times": ["r²SCAN relaxation in our DFT code, 70 runs (288 to 289 atoms): 106 to 2,316 s each on 16 vCPUs (AMD EPYC, Intel Xeon, Intel Xeon 6975P-C).", "search of the defect's forms with the learned potential PET-MAD, 2 runs (288 atoms): 297 to 550 s each on 16 vCPUs (AMD EPYC, Intel Xeon).", "r²SCAN single point with a search for lower states in our DFT code (289 atoms): 267 s on 16 vCPUs (AMD EPYC).", "r²SCAN rough single points on the proposed forms in our DFT code, 8 runs (288 atoms): 131 to 376 s each on 16 vCPUs (AMD EPYC 9755, AMD EPYC 9R45, Intel Xeon).", "relaxations with a learned potential, and not DFT, 10 runs (288 atoms): 5 to 21 s each on one shared H100.", "r²SCAN relaxation in our DFT code, 5 runs (288 to 289 atoms): 14 to 35 s each on one H100.", "r²SCAN single point with a search for lower states in our DFT code, 5 runs (288 atoms): 17 to 72 s each on one H100.", "HSE06 relaxation in our DFT code (289 atoms): 528 s on 32 vCPUs (AMD EPYC).", "HSE06 single point with a search for lower states in our DFT code (289 atoms): 1,065 s on 32 vCPUs (AMD EPYC).", "HSE06 relaxation in our DFT code, 15 runs (288 to 578 atoms): 21 to 170 s each on one H100.", "HSE06 single point with a search for lower states in our DFT code, 12 runs (288 atoms): 54 to 230 s each on one H100.", "HISS single point with a search for lower states in our DFT code, 5 runs (288 atoms): 79 to 91 s each on one H100.", "HISS single point with a search for lower states in our DFT code (289 atoms): 1,199 s on 32 vCPUs (AMD EPYC).", "TASK single point with a search for lower states in our DFT code, 5 runs (288 atoms): 17 to 28 s each on one H100.", "TASK single point with a search for lower states in our DFT code (289 atoms): 371 s on 16 vCPUs (AMD EPYC)."]}